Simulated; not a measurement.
{"formula": "TiSeS", "space_group": "P2_1/m", "property": "band gap", "method": {"name": "HSE06, without phonons or spin–orbit coupling, but for the values that name the coupling", "program": "dft", "known_error": "In our tests on 27 semiconductors to which it gave under 1 eV, HSE06 missed the measured gap by 0.2 eV on average."}, "notes": ["HSE06's band edges were sought on its k-mesh, at points where the ground state's bands lie at or near their edges, and where its own levels pointed to a narrower gap. So a place that symmetry doesn't fix is usually taken from those bands, and is only rough.", "The change that spin–orbit coupling makes to the gap is from HSE06 made self-consistent with it.", "The gap with the coupling is the one to compare with measurement.", "In our tests on 16 gaps under 4 eV, HSE06 with the coupling was 0.2 eV narrower than measured on average, and it can be 1 eV narrower in an ionic crystal.", "Coordinates of k are in the reciprocal axes of the conventional cell."], "values": {"band_gap_eV": 0.14, "gap_type": "indirect", "valence_top_at": "Γ", "conduction_bottom_at": "near k = (0.5, 0.47, −0.5)", "least_direct_gap_eV": 0.43, "least_direct_gap_at": "Γ", "band_gap_with_spin_orbit_eV": 0.07, "least_direct_gap_with_spin_orbit_eV": 0.36}, "structure": {"cell": {"a": 6.021, "b": 3.475, "c": 5.972, "beta": 90.84}, "sites": [["Ti", "2e", 0.243, 0.25, 0.0041], ["Se", "2e", 0.5865, 0.25, 0.2573], ["S", "2e", 0.9126, 0.25, 0.7672]], "relaxed_in": "r²SCAN+rVV10", "starting_structure": "a calculated one from the Open Quantum Materials Database"}, "ground_state": {"method": "r²SCAN+rVV10", "program": "dft", "energy_above_hull_meV_per_atom": 1, "band_gap_eV": 0.0, "magnetic_order": "none"}, "run_times": {"this_property": ["HSE06 single point with band energies, 2 runs (6 atoms, 128 k-points): 24 s (bands at 5 k-points) and 27 s (bands at 2 k-points) on 16 vCPUs (Intel Xeon).", "HSE06 single point (6 atoms, 128 k-points): 8 s on 16 vCPUs (AMD EPYC).", "r²SCAN+SOC single point with band energies (6 atoms, 216 k-points, with a search for the band edges over many further k-points): 7 s on 16 vCPUs (AMD EPYC).", "HSE06+SOC single point with band energies, 3 runs (6 atoms, 128 k-points): from 3.9 min to 4.5 min (both of those: bands at 5 k-points) on 16 vCPUs (Intel Xeon), summing to 13 min.", "r²SCAN single point, 2 runs (6 atoms): 6 s (72 k-points) and 20 s (672 k-points) on 4 vCPUs (Intel Xeon).", "r²SCAN single point with band energies, 2 runs (6 atoms, 350 k-points): 10 s (bands at 487 k-points) and 29 s (bands at 1,631 k-points) on 16 vCPUs (Intel Xeon).", "r²SCAN single point with band energies (6 atoms, 350 k-points, bands at 14 k-points): 14 s on 4 vCPUs (Intel Xeon).", "Together these used 3.9 vCPU-hours."]}}